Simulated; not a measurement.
{"series": "Ta((CH3)3CN)(N(CH3)2)3* → Ta(N(CH3)2)3* + (CH3)3CN*, on the clean faces of conductors", "what_changes": "the face", "about": "These values are gathered from the members' own records, and the series may have further members that aren't given here. A pair of members is compared in the methods that have both. The methods disagree on it if two put it in opposite orders, each by more than any stated margin, and it's otherwise too close to tell if one is within that margin. Signs are counted likewise. A percentage is null where the mean size is within the margin. Agreement between methods doesn't show that they're right.", "quantities": [{"quantity": "the reaction's energy, in eV", "methods_and_checks": ["Plane-wave PAW DFT. rev-vdW-DF2 made the structures and vibrations, from starts that learned potentials proposed, and r²SCAN+rVV10, optB88-vdW and RPBE are single points on those structures. optB88-vdW is close kin to rev-vdW-DF2, so their agreement shows little, and RPBE has no dispersion, so it binds large fragments too weakly. A star marks what is adsorbed. Each fragment is alone in its cell on a clean face, where a film that grows is crowded and rough. Energies are electronic, with no zero-point energy unless they say so. Against 9 binding energies of H, O and small molecules on Ru, Rh and Ir, derived from measurements, the mean absolute error was 0.33 eV (29% of the mean size) in rev-vdW-DF2, 0.49 (43%) in r²SCAN+rVV10, 0.33 (29%) in optB88-vdW and 0.29 (25%) in RPBE. In rev-vdW-DF2, all of them were too strong. RPBE's error is mostly that of NH₃ and two alkanes, which it binds too weakly or not at all. In rev-vdW-DF2, 7 differences between them of over 0.2 eV (0.61 on average) were 25% off, and 100% had the right sign. So rev-vdW-DF2 missed our pass mark (0.2 eV and 25%, with differences under 50% off and 85% right in sign). Trends between faces are barely tested. No measured case had a halogen, a precursor or a large ligand, or was on Mo or a compound. In all 26 whole reactions that were checked against tabulated enthalpies (of metal halides, carbonyls and RuO₄), all four methods put the way from the gaseous precursor to the film too far uphill, by a mean 1.6 to 1.9 eV a molecule (47% to 57% of the mean size). Their spread doesn't show this error, and how it's shared among the steps is unknown."], "members": [{"member": "Al₃Ta(110)", "rev-vdW-DF2": -0.16, "r²SCAN+rVV10": -0.13, "optB88-vdW": -0.12, "RPBE": -0.31}, {"member": "TaSi₂(10-12)", "note": "Ta((CH3)3CN)(N(CH3)2)3* is taken as it lands from the gas, with no full bond from its Ta to the slab. A form with one may be much lower, and may be the one in which it lands on another face.", "rev-vdW-DF2": -1.43, "r²SCAN+rVV10": -1.5, "optB88-vdW": -1.23, "RPBE": -1.01}, {"member": "ε-TaN(10-11)", "rev-vdW-DF2": -1.48, "r²SCAN+rVV10": -1.48, "optB88-vdW": -1.42, "RPBE": -1.3}], "agreement": {"margin": 0.05, "all methods but RPBE": {"on_each_member's_sign": {"agree": 3, "disagree": 0}, "on_each_pair's_order": {"agree": 2, "disagree": 0, "too_close_to_tell": 1}}, "all methods": {"on_each_member's_sign": {"agree": 3, "disagree": 0}, "on_each_pair's_order": {"agree": 2, "disagree": 0, "too_close_to_tell": 1}}, "r²SCAN+rVV10 against rev-vdW-DF2": {"on_each_member's_sign": {"agree": 3, "disagree": 0}, "on_each_pair's_order": {"agree": 2, "disagree": 0, "too_close_to_tell": 1}, "mean_difference": -0.0133, "mean_absolute_difference_as_percent_of_the_mean_size": 3.3, "mean_absolute_difference_in_changes_between_members_as_percent_of_their_mean_size": 7.6}, "optB88-vdW against rev-vdW-DF2": {"on_each_member's_sign": {"agree": 3, "disagree": 0}, "on_each_pair's_order": {"agree": 2, "disagree": 0, "too_close_to_tell": 1}, "mean_difference": 0.1, "mean_absolute_difference_as_percent_of_the_mean_size": 9.8, "mean_absolute_difference_in_changes_between_members_as_percent_of_their_mean_size": 12.1}, "RPBE against rev-vdW-DF2": {"on_each_member's_sign": {"agree": 3, "disagree": 0}, "on_each_pair's_order": {"agree": 2, "disagree": 0, "too_close_to_tell": 1}, "mean_difference": 0.15, "mean_absolute_difference_as_percent_of_the_mean_size": 24.4, "mean_absolute_difference_in_changes_between_members_as_percent_of_their_mean_size": 43.2}}}, {"quantity": "the barrier, as the rise from the reactants to the highest of them, the top and the products, in eV", "methods_and_checks": ["Plane-wave PAW DFT. rev-vdW-DF2 made the structures and vibrations, from starts that learned potentials proposed, and r²SCAN+rVV10, optB88-vdW and RPBE are single points on those structures. optB88-vdW is close kin to rev-vdW-DF2, so their agreement shows little, and RPBE has no dispersion, so it binds large fragments too weakly. A star marks what is adsorbed. Each fragment is alone in its cell on a clean face, where a film that grows is crowded and rough. Energies are electronic, with no zero-point energy unless they say so. Against 15 barriers of small molecules on Ru, Rh, Ir and NiAl, derived from measurements (three are those of functionals that match molecular beams, one of them RPBE), the mean absolute error was 0.41 eV (46% of the mean size) in rev-vdW-DF2, 0.50 (55%) in r²SCAN+rVV10, 0.35 (39%) in optB88-vdW and 0.16 (18%) in RPBE. On average rev-vdW-DF2 put the 7 from the gas 0.56 eV (77%) too low, the 5 splittings on the surface 0.29 eV (31%) too low and the 3 recombinations 0.28 eV (22%) too high. In rev-vdW-DF2, 29 differences between them of over 0.2 eV (0.87 on average) were 58% off, and 86% had the right sign. So rev-vdW-DF2 missed our pass mark (0.2 eV and 25%, with differences under 50% off and 85% right in sign). RPBE met it. Trends between faces are barely tested. No measured case had a halogen, a precursor or a large ligand, or was on Mo or a silicide. In all 26 whole reactions that were checked against tabulated enthalpies (of metal halides, carbonyls and RuO₄), all four methods put the way from the gaseous precursor to the film too far uphill, by a mean 1.6 to 1.9 eV a molecule (47% to 57% of the mean size). Their spread doesn't show this error, and how it's shared among the steps is unknown."], "members": [{"member": "Al₃Ta(110)", "rev-vdW-DF2": 1.5, "r²SCAN+rVV10": 1.65, "optB88-vdW": 1.51, "RPBE": 1.59}, {"member": "TaSi₂(10-12)", "note": "Ta((CH3)3CN)(N(CH3)2)3* is taken as it lands from the gas, with no full bond from its Ta to the slab. A form with one may be much lower, and may be the one in which it lands on another face.", "rev-vdW-DF2": 1.12, "r²SCAN+rVV10": 1.09, "optB88-vdW": 1.22, "RPBE": 1.7}, {"member": "ε-TaN(10-11)", "rev-vdW-DF2": 1.14, "r²SCAN+rVV10": 1.25, "optB88-vdW": 1.15, "RPBE": 1.41}], "agreement": {"margin": 0.05, "all methods but RPBE": {"on_each_member's_sign": {"agree": 3, "disagree": 0}, "on_each_pair's_order": {"agree": 2, "disagree": 1}}, "all methods": {"on_each_member's_sign": {"agree": 3, "disagree": 0}, "on_each_pair's_order": {"agree": 1, "disagree": 2}}, "r²SCAN+rVV10 against rev-vdW-DF2": {"on_each_member's_sign": {"agree": 3, "disagree": 0}, "on_each_pair's_order": {"agree": 2, "disagree": 0, "too_close_to_tell": 1}, "mean_difference": 0.0767, "mean_absolute_difference_as_percent_of_the_mean_size": 7.7, "mean_absolute_difference_in_changes_between_members_as_percent_of_their_mean_size": 47.4}, "optB88-vdW against rev-vdW-DF2": {"on_each_member's_sign": {"agree": 3, "disagree": 0}, "on_each_pair's_order": {"agree": 2, "disagree": 0, "too_close_to_tell": 1}, "mean_difference": 0.04, "mean_absolute_difference_as_percent_of_the_mean_size": 3.2, "mean_absolute_difference_in_changes_between_members_as_percent_of_their_mean_size": 23.7}, "RPBE against rev-vdW-DF2": {"on_each_member's_sign": {"agree": 3, "disagree": 0}, "on_each_pair's_order": {"agree": 1, "disagree": 1, "too_close_to_tell": 1}, "mean_difference": 0.313, "mean_absolute_difference_as_percent_of_the_mean_size": 25.0, "mean_absolute_difference_in_changes_between_members_as_percent_of_their_mean_size": 128.9}}}]}